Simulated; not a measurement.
{"material": "amorphous In₅₅Ga₄₅ oxide", "family": "amorphous oxide semiconductors", "design": {"base": "In", "second": "Ga", "second_percent": 45, "third": null, "third_percent": 0, "fourth": null, "fourth_percent": 0}, "nominal_atomic_percent": {"Ga": 18.0, "In": 22.0, "O": 60.0}, "method": "One cell of this glass, which learned potentials quenched from the melt and DFT then relaxed. One cell's values scatter about the glass's. Springs kept the hot anions from pairing. So fast a quench leaves more disorder than a real glass has, and the composition may really crystallise or unmix. VASP then calculated the cells in r²SCAN+rVV10 at one k-point, without spin. A cell counts as relaxed if no force is over 0.15 eV/Å. A learned potential proposes how the ions follow a strain or a field, and directions in which it slides are pinned. That can leave one cell's modulus a fifth too high. The moduli are Voigt's averages, an upper bound. Neighbours are counted within 1.32 times the cation's usual distance to its three nearest anions, and their means are over the cations. The mean bond length averages each kind of bond's median. The formation energy is from the elements' crystals and molecules, whose runs had their own cutoff and k-meshes, with no correction. The electrons' responses are plain r²SCAN's. ε∞ is from our DFT code, by perturbation theory on a 3×3×3 mesh, with the cells as VASP had relaxed them. The ions' part of κ is VASP's, with Born charges from a finite field at one k-point. The spectrum is VASP's, of independent electrons on a 3×3×3 mesh, with the empty bands raised by HSE06's shift. Tauc's line is fitted where α is 30,000 to 200,000 per cm, and no gap is given where it ends well below the cells' lowest transitions. The index is at 633 nm, from our DFT code's ε∞, with that spectrum's dispersion.", "check_against_measurements": {"summary": "Against measurements on dense films and bulk glasses of oxides and oxynitrides, this method's mean error, and its root-mean-square error in a change, were: density 1% low and 5% (45 cases); Young's modulus 18% low and 21% (29 cases); index 1% high and 3% (34 cases); dielectric constant κ 3% low and 37% (76 cases); Tauc gap 13% low and 23% (31 cases, and 1 with no value). Over amorphous materials of all sorts, they were 1% high and 2% for 50 bond lengths, and 1% high and 13% for 53 coordination numbers. No formation energy or thermal conductivity was compared. Those cases had ε∞ from VASP's finite field at one k-point, so the index and κ with our DFT code's ε∞ haven't been compared with measurements.", "properties": {"density": {"bar": "met", "least_change_taken_as_resolved": "12%"}, "Young's modulus": {"bar": "missed, with an error in a change of 21% (23% among films), against a bar of 11% and 64% for predicting no change", "least_change_taken_as_resolved": "26%"}, "refractive index": {"bar": "missed, with an error in a change of 4.1% among films, against a bar of 3.5% and 19% for predicting no change", "least_change_taken_as_resolved": "7%"}, "dielectric constant κ": {"bar": "missed, with an error in a change of 37% (45% among films), against a bar of 15% and 90% for predicting no change", "least_change_taken_as_resolved": "57%"}, "mean bond length": {"bar": "missed, with an error in a change of 2.7% among films, against a bar of 2% and 22% for predicting no change", "least_change_taken_as_resolved": "4%"}, "mean coordination number": {"bar": "missed, with an error in a change of 13% (15% among films), against a bar of 10% and 69% for predicting no change", "least_change_taken_as_resolved": "17%"}}}, "atoms_in_the_cell": {"Ga": 18, "In": 22, "O": 60}, "density_g_per_cm3": 6.291, "youngs_modulus_gpa": 123.43, "mean_coordination": 5.2, "mean_bond_length_angstrom": 2.058, "formation_energy_ev_per_atom": -1.893, "static_dielectric_constant": 13.412, "refractive_index": 2.082, "bulk_modulus_gpa": 112.339, "shear_modulus_gpa": 46.865, "electronic_dielectric_constant": 4.137, "hse06_gap_between_levels_at_gamma_ev": 2.585, "failures": [], "structure_from_the_learned_potential": {"cubic_cell_side_angstrom": 10.794, "positions_angstrom": {"Ga": [[1.324, 1.489, 7.789], [10.347, 7.476, 10.241], [6.923, 1.874, 10.186], [9.971, 2.1, 10.098], [2.718, 6.764, 3.654], [10.591, 7.676, 4.025], [5.015, 5.207, 10.535], [7.472, 9.516, 1.195], [8.369, 9.824, 9.223], [3.608, 0.399, 5.877], [6.086, 4.643, 2.761], [8.572, 7.447, 7.483], [4.9, 10.554, 10.75], [2.179, 9.245, 9.14], [8.428, 6.501, 2.185], [2.166, 1.616, 0.224], [4.857, 5.942, 5.484], [3.288, 8.328, 6.468]], "In": [[2.348, 7.299, 0.765], [8.261, 2.301, 2.53], [1.377, 4.745, 5.364], [9.285, 2.045, 6.492], [2.852, 5.953, 8.533], [5.585, 8.238, 3.337], [6.426, 4.714, 7.868], [8.302, 5.033, 10.434], [5.467, 7.946, 9.061], [4.214, 2.338, 8.163], [2.332, 9.716, 3.378], [8.361, 10.486, 4.312], [6.184, 2.754, 5.198], [8.56, 5.151, 5.35], [5.158, 1.106, 2.596], [10.628, 10.105, 1.274], [3.111, 3.942, 2.627], [0.426, 4.602, 0.808], [6.354, 10.214, 6.576], [0.63, 1.61, 4.133], [10.507, 5.022, 7.947], [0.196, 9.656, 6.597]], "O": [[2.112, 9.579, 5.504], [4.924, 3.122, 3.367], [1.366, 10.47, 8.148], [3.894, 6.706, 10.231], [7.308, 7.919, 2.081], [7.273, 6.248, 6.694], [3.796, 0.296, 4.04], [1.246, 6.826, 4.777], [0.336, 0.947, 6.071], [6.435, 6.103, 9.678], [3.333, 5.201, 4.47], [4.439, 4.296, 8.994], [4.023, 7.647, 4.893], [2.078, 7.889, 7.854], [5.407, 1.117, 9.484], [5.644, 9.973, 1.787], [9.931, 9.15, 4.874], [9.203, 8.975, 10.783], [6.702, 9.241, 4.754], [1.929, 5.779, 2.136], [9.383, 1.661, 4.184], [7.181, 3.547, 9.492], [1.098, 8.737, 10.602], [1.15, 0.399, 2.584], [7.132, 8.752, 7.979], [3.444, 8.098, 2.455], [6.651, 9.598, 10.298], [8.469, 0.881, 9.782], [2.76, 1.863, 6.625], [9.791, 6.289, 0.905], [8.696, 10.571, 2.142], [7.51, 3.922, 3.857], [2.027, 3.287, 0.963], [4.464, 6.865, 7.327], [5.303, 1.339, 6.501], [4.719, 4.843, 1.459], [1.708, 4.725, 7.41], [9.321, 6.364, 3.748], [7.7, 3.427, 6.6], [8.244, 0.241, 6.447], [0.657, 8.471, 2.531], [10.107, 4.075, 9.766], [3.912, 9.296, 9.807], [0.454, 0.894, 10.79], [9.66, 8.963, 8.097], [5.127, 4.281, 6.283], [9.621, 2.977, 1.085], [9.9, 6.526, 6.536], [6.82, 1.195, 3.891], [10.272, 3.962, 5.983], [9.169, 6.516, 9.09], [1.116, 6.154, 10.088], [6.646, 1.973, 1.197], [4.327, 9.792, 6.951], [2.47, 1.976, 9.236], [7.433, 5.111, 1.518], [1.443, 3.405, 3.8], [3.646, 0.767, 0.97], [10.454, 2.12, 8.266], [5.894, 6.148, 3.89]]}}, "structure_relaxed_by_dft": {"cubic_cell_side_angstrom": 10.776, "positions_angstrom": {"Ga": [[1.316, 1.501, 7.769], [10.327, 7.48, 10.191], [6.898, 1.876, 10.168], [9.95, 2.1, 10.089], [2.726, 6.756, 3.646], [10.582, 7.648, 4.043], [5.01, 5.206, 10.525], [7.477, 9.497, 1.18], [8.355, 9.814, 9.197], [3.582, 0.393, 5.87], [6.074, 4.633, 2.764], [8.546, 7.435, 7.455], [4.898, 10.537, 10.734], [2.17, 9.239, 9.129], [8.426, 6.486, 2.183], [2.164, 1.611, 0.222], [4.871, 5.943, 5.489], [3.271, 8.313, 6.453]], "In": [[2.345, 7.281, 0.756], [8.253, 2.281, 2.53], [1.395, 4.72, 5.356], [9.264, 2.039, 6.477], [2.842, 5.934, 8.523], [5.58, 8.237, 3.332], [6.413, 4.713, 7.855], [8.282, 5.045, 10.408], [5.454, 7.942, 9.039], [4.203, 2.354, 8.13], [2.34, 9.698, 3.359], [8.347, 10.461, 4.313], [6.171, 2.746, 5.191], [8.546, 5.134, 5.334], [5.15, 1.101, 2.594], [10.615, 10.092, 1.276], [3.105, 3.936, 2.619], [0.422, 4.604, 0.808], [6.332, 10.205, 6.57], [0.635, 1.604, 4.132], [10.486, 4.987, 7.929], [0.19, 9.634, 6.596]], "O": [[2.105, 9.583, 5.491], [4.913, 3.11, 3.367], [1.359, 10.463, 8.132], [3.893, 6.706, 10.213], [7.319, 7.917, 2.105], [7.236, 6.238, 6.658], [3.815, 0.27, 4.033], [1.268, 6.815, 4.799], [0.326, 0.934, 6.064], [6.43, 6.108, 9.66], [3.345, 5.189, 4.466], [4.427, 4.295, 8.986], [4.027, 7.657, 4.873], [2.06, 7.872, 7.841], [5.384, 1.121, 9.454], [5.648, 9.952, 1.786], [9.884, 9.107, 4.898], [9.173, 8.969, 0.002], [6.69, 9.218, 4.763], [1.909, 5.77, 2.132], [9.369, 1.648, 4.189], [7.168, 3.549, 9.474], [1.089, 8.729, 10.598], [1.158, 0.407, 2.573], [7.123, 8.729, 7.948], [3.452, 8.082, 2.428], [6.631, 9.582, 10.263], [8.449, 0.883, 9.76], [2.742, 1.888, 6.584], [9.779, 6.289, 0.89], [8.689, 10.577, 2.14], [7.506, 3.906, 3.849], [2.027, 3.292, 0.946], [4.453, 6.845, 7.306], [5.288, 1.336, 6.496], [4.694, 4.863, 1.473], [1.708, 4.698, 7.401], [9.335, 6.315, 3.736], [7.689, 3.427, 6.595], [8.237, 0.223, 6.467], [0.651, 8.463, 2.545], [10.084, 4.077, 9.762], [3.901, 9.283, 9.793], [0.454, 0.878, 10.758], [9.671, 8.931, 8.117], [5.109, 4.256, 6.282], [9.616, 2.96, 1.098], [9.878, 6.508, 6.513], [6.808, 1.181, 3.898], [10.265, 3.945, 5.96], [9.139, 6.501, 9.056], [1.117, 6.144, 10.05], [6.627, 1.974, 1.202], [4.312, 9.772, 6.965], [2.474, 1.977, 9.212], [7.412, 5.104, 1.507], [1.437, 3.399, 3.776], [3.636, 0.758, 0.982], [10.43, 2.146, 8.25], [5.906, 6.145, 3.891]]}}, "run_times": ["r²SCAN response to a field in our DFT code, 4 runs (100 atoms): 26 to 33 s each on one H100."]}